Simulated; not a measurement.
{"formula": "CsAg2Br3", "space_group": "Cmcm", "property": "relaxed structure and formation energy", "method": {"name": "r²SCAN+rVV10", "program": "dft"}, "notes": ["A learned potential took the relaxation's first steps, and DFT finished it. No distortion of lower symmetry was looked for, except any that an order of spins or orbitals brings, so the crystal may be unstable against one.", "The hull is built from a list of measured and predicted phases of these elements, in the same method. Most of those were relaxed by a learned potential and then loosely by DFT, which in a few left the potential's cell as it was.", "In our tests the cohesive energies of 22 transition metals missed by 0.4 eV per atom on average, and a compound carries its elements' errors in proportion.", "A label such as Br1 counts that element's sites, in the structure's order.", "The formation energy is relative to bcc Cs, fcc Ag and solid Br₂.", "r²SCAN+rVV10 puts Cu's and Ag's filled d levels too high, so such a compound's gap is typically 1 to 2 eV too narrow, and can close."], "values": {"formation_energy_eV_per_atom": -0.96, "energy_above_hull_meV_per_atom": 21, "cohesive_energy_eV_per_atom": 2.89, "band_gap_eV": 2.51, "gap_is_direct": true, "least_direct_gap_eV": 2.51, "density_g_per_cm3": 4.97, "volume_Å3_per_atom": 32.73, "magnetic_order": "none", "dimensions_of_bonding": 3, "is_polar": false, "nearest_neighbours_Å": {"Ag–Br": 2.65, "Cs–Br": 3.66}, "neighbours": {"Cs": "8 Br (4 at 3.66, 2 at 3.75 and 2 at 3.76 Å)", "Ag": "4 Br (2 at 2.65 and 2 at 2.80 Å) and 2 Ag at 2.90 Å [AgBr₄ tetrahedron, angles 97 to 123°]", "Br1": "4 Ag at 2.80 Å and 2 Cs at 3.76 Å", "Br2": "2 Ag at 2.65 Å (66° apart) and 3 Cs (2 at 3.66 and 1 at 3.75 Å)"}, "lowest_mixture_of_other_formulas": [{"formula": "CsAgBr2", "space_group": "Cmcm", "share_of_atoms": 0.667, "formation_energy_eV_per_atom": -1.254, "structure_is_from": "the Materials Project"}, {"formula": "AgBr", "space_group": "Fm-3m", "share_of_atoms": 0.333, "formation_energy_eV_per_atom": -0.436, "structure_is_from": "the Materials Project"}], "energy_above_that_mixture_meV_per_atom": 21}, "structure": {"cell": {"a": 10.456, "b": 12.946, "c": 5.803}, "sites": [["Cs", "4c", 0, 0.1986, 0.25], ["Ag", "8e", 0.322, 0, 0], ["Br", "4c", 0, 0.6171, 0.25], ["Br", "8g", 0.2013, 0.8594, 0.25]], "relaxed_in": "r²SCAN+rVV10", "before_relaxation": {"source": "a guess, made by putting other elements into another crystal's structure, and relaxing or resizing it with learned potentials", "space_group": "Cmcm", "cell": {"a": 10.721, "b": 13.561, "c": 5.818}, "sites": [["Cs", "4c", 0, 0.2012, 0.25], ["Ag", "8e", 0.3278, 0, 0], ["Br", "4c", 0, 0.6148, 0.25], ["Br", "8g", 0.2042, 0.8677, 0.25]]}}, "notes_on_the_results": {"notes": ["Through its 4 Br, Ag shares edges with 3 Ag, and corners with 2 Ag (Ag–Br–Ag 115°). That count leaves out Cs.", "Another structure of this formula, one built by analogy with a form of CsAg₂I₃, in space group Pnma, is level with the crystal, and has nearly the same volume.", "No moments survive from a start with parallel spins.", "The band gap is direct, at Γ."], "on_the_method": {"known_error": "On compounds with a large volume per atom in our tests, it missed measured formation enthalpies by 0.06 eV per atom and volumes by 1.7% on average. Its competing phases and elements may have used any of our builds. Put on one zero, their energies agreed within 0.13 meV per atom in nine of ten, but about one magnetic run in fifty ended in another state."}}, "run_times": {"relaxation_and_ground_state": ["The learned potential PET-MAD, first guess at the structure, which DFT may not use (12 atoms): 14 s on 4 vCPUs (AMD EPYC).", "r²SCAN+rVV10 single point, 2 runs (12 atoms): 20 s (24 k-points, spin-polarised) and 34 s (120 k-points) on 4 vCPUs (Intel Xeon).", "r²SCAN+rVV10 relaxation (12 atoms, 24 k-points, 6 steps): 23 s on 4 vCPUs (Intel Xeon).", "r²SCAN+rVV10 single point with band energies (12 atoms, 32 k-points, bands at 33 k-points): 8 s on 16 vCPUs (Intel Xeon).", "r²SCAN+rVV10 single point with band energies (12 atoms, 32 k-points, bands at 4 k-points): 13 s on 4 vCPUs (Intel Xeon).", "Together these used 9.1 vCPU-minutes."]}}